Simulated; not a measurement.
{"formula": "LaAuSb2", "space_group": "I4/mmm", "property": "optical response and colour of a metal", "method": {"name": "r²SCAN+rVV10", "program": "dft", "known_error": "In our tests on 21 metals, its reflectance near 633 nm missed the measured one by 4 percentage points in the median, but by 19 to 28 in copper, TiN and AuAl₂, and in an earlier test by 38 in VN."}, "notes": ["The spectrum is that of independent particles, without local fields or spin–orbit coupling. The free electrons' damping isn't calculated, but taken as 0.1 eV. The transitions between bands are smeared by 0.1 eV, and their lifetimes, which would smooth peaks and dips, are left out.", "A reflectance is a flat surface's at normal incidence, and the colour is that of its mirror reflection in daylight. They and ε are means over polarisations. The film is free-standing and has that mean ε, and the sunlight is AM1.5G. The sphere is far smaller than the wavelength, and a value for a range is a mean over photon energy.", "r²SCAN+rVV10 puts the filled d bands of Au too high, so any transitions from them begin too low, in a true metal by some tenths of an eV. r²SCAN+rVV10 misplaces the f levels of La, so the transitions from or to them are unreliable.", "The lowest plasmon is taken as the first energy at which ε₁ rises through zero with an ε₂ under 2, or under 5 if that zero is sharp. The strongest peak of energy loss can lie far higher. Over 8 eV ε₁ often grazes zero, so the plasmon can be many eV wide, and another zero could have counted. Its energy hasn't been tested against measurement."], "caution": "The crystal's structure or ground state is in some doubt; see the notes after the results.", "structure": {"cell": {"a": 4.429, "c": 21.26}, "sites": [["La", "4e", 0, 0, 0.1224], ["Au", "4d", 0, 0.5, 0.25], ["Sb", "4c", 0, 0.5, 0], ["Sb", "4e", 0, 0, 0.3339]], "relaxed_in": "r²SCAN+rVV10", "starting_structure": "a calculated one from the Alexandria database"}, "values": {"unscreened_plasma_energy_of_free_electrons_eV": 4.45, "least_unscreened_plasma_energy_over_polarisations_eV": 1.42, "polarisation_of_plasmon_and_onset": "across c", "lowest_plasmon_eV": 13.32, "interband_onset_eV": null, "reflectance_percent": {"450 nm": 57, "550 nm": 57, "633 nm": 53, "650 nm": 52}, "permittivity_at_633_nm": {"ε1": 10, "ε2": 25}, "interband_ε2": {"0.5 eV": 23, "0.75 eV": 17, "1 eV": 13, "1.25 eV": 13, "1.5 eV": 16, "2 eV": 25, "3 eV": 16, "5 eV": 6.8}, "colour_CIELAB": {"L*": 80, "a*": -3, "b*": -1, "C*": 3}, "sunlight_absorbed_by_an_opaque_piece_percent": 45, "daylight_through_a_10_nm_film_percent": 17, "width_of_hyperbolic_range_eV": 0.52, "absorption_of_a_small_sphere_in_water_um2_per_um3": {"400 to 700 nm": 11, "700 to 1350 nm": 5.2}, "mean_interband_ε2_from_800_to_2500_nm": 16}, "ground_state": {"method": "r²SCAN+rVV10", "program": "dft", "energy_above_hull_meV_per_atom": 39, "magnetic_order": "none"}, "notes_on_the_results": {"notes": ["The free electrons' plasma energy is 4.45 eV (5.4 across c and 1.4 along c). The plasmon is given for light polarised across c, where the crystal conducts best. That polarisation's ε₁ first rises through zero at 1.23 eV, but with an ε₂ of 16 that is too damped to count as a plasmon. The lowest zero that is sharp, or has little loss, is the plasmon at 13.32 eV.", "Up to 8 eV, the mean ε₂ of the transitions between bands has a local peak of 26 at 2.2 eV. For light polarised across c, the ε₂ of the transitions between bands is already over 1 at 0.3 eV, the lowest energy that is looked at, so no onset is given. A clear window, in which it stays under 1 just above the plasmon, is looked for only where the plasmon lies under 5 eV.", "At 633 nm, depending on the polarisation, it reflects 55% across c and 48% along c, a contrast of 7 points.", "The absorption of a small sphere of it in water has no strong, clear peak between 0.5 and 5 eV, but rises to 76 μm² per μm³ by 5 eV. The sphere's plasmon needs ε₁ near −3.5 and a small ε₂.", "From 0.37 eV to 0.89 eV the crystal is hyperbolic: ε₁ is negative for one polarisation and positive for another, and in both larger in size than ε₂. The loss matters least at 0.44 eV, where ε is −111 + 61i across c and 15 + 7.9i along c. Its lower end is set by the positive ε₁, and just beyond it ε is 9.0 + 9.3i along c. Its upper end is set by the negative ε₁, and just beyond it ε is −20 + 20i across c.", "The remaining notes are on the crystal's structure and ground state.", "Another structure of this formula, a measured one (COD 1510213) in space group P4/nmm, lies 8 meV per atom below the crystal."]}, "run_times": {"this_property": ["r²SCAN+rVV10 single point with independent-particle optics (8 atoms, 288 k-points, 143 bands, k·p interpolation between the k-points): 76 s on 4 vCPUs (AMD EPYC)."]}}